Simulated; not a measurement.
{"formula": "SrCu3", "space_group": "Pmmn", "property": "plasma frequency and Fermi velocity", "method": {"name": "r²SCAN", "program": "The DFT code and BoltzTraP2 26.3.1", "known_error": "In our tests on 28 metals, its plasma frequencies missed the measured ones by 13% in the median and were mostly too high, most of all in the magnets Fe and FeSn, at 1.7 and 2.6 times the measured."}, "notes": ["BoltzTraP2 interpolated the bands from 564 irreducible k-points. The sums over the Fermi surface are at 300 K, without spin–orbit coupling. The plasma frequency is Drude's, unscreened. All electrons are taken to have one mean free path λ, which isn't calculated. Correlations that make electrons heavier are left out."], "values": {"plasma_frequency_eV": 5.08, "rms_fermi_velocity_1e5_m_per_s": 7.35, "resistivity_times_mean_free_path_1e-16_ohm_m2": 15.1, "lowest_plasma_frequency_eV": 2.92, "highest_plasma_frequency_eV": 6.26, "resistivity_times_mean_free_path_along_best_axis_1e-16_ohm_m2": 11.0, "resistivity_times_mean_free_path_along_worst_axis_1e-16_ohm_m2": 34.8}, "structure": {"origin_choice": 2, "cell": {"a": 4.161, "b": 6.623, "c": 5.696}, "sites": [["Sr", "2a", 0.25, 0.25, 0.118], ["Cu", "2b", 0.25, 0.75, 0.3632], ["Cu", "4e", 0.25, 0.0608, 0.5991]], "relaxed_in": "r²SCAN", "starting_structure": "a calculated one from the Alexandria database"}, "ground_state": {"method": "r²SCAN", "program": "dft", "energy_above_hull_meV_per_atom": 17, "magnetic_order": "none"}, "notes_on_the_results": {"notes": ["The plasma frequency is 6.26 eV along a, 5.46 along b and 2.92 along c, with a root mean square of 5.08. On their own k-mesh, these sums have 0.36 states per eV and atom at the Fermi level.", "The resistivity times λ is 11.0 × 10⁻¹⁶ Ω m² along a, 12.8 along b and 34.8 along c, with a harmonic mean of 15.1.", "The remaining notes are on the crystal's structure and ground state.", "The crystal lies 17 meV per atom above another structure of this formula, one from OQMD in space group R-3m."]}, "run_times": {"this_property": ["r²SCAN single point with band energies (8 atoms, 280 k-points, bands at 96 k-points): 25 s on 4 vCPUs (AMD EPYC).", "r²SCAN single point with band energies, 4 runs (8 atoms, 280 k-points): from 8 s (bands at 216 k-points) to 17 s (bands at 320 k-points) on 16 vCPUs (AMD EPYC), summing to 54 s.", "BoltzTraP2, band interpolation and Boltzmann transport, 3 runs (8 atoms, 5 bands): from 7 s (96 irreducible k-points) to 8 s (564 irreducible k-points) on 4 vCPUs (AMD EPYC), summing to 23 s.", "Together these used 18 vCPU-minutes."]}}